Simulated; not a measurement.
{"step": "Ru(C2H4)* → Ru* + C2H4*", "face": "Ru(0001)", "about": "Part of a network of reactions for the thermal atomic layer deposition of Ru on itself. The slab was cut from the crystal at rev-vdW-DF2's lattice (a = 2.711, c = 4.276 Å), and is 6.4 Å thick, with its lowest 50% of atoms held. In rev-vdW-DF2's tests of this slab with Cl, CO and an adatom, a finer k-mesh than the energies' moved an energy of adsorption by up to 0.01 eV (0.5%), a wider cell (where the site was the same) by 0.01 eV (0.6%), and more held layers by 0.07 eV (3.3%), where the percentages are of those energies' mean size.", "method": "Plane-wave PAW DFT in our DFT code. rev-vdW-DF2 made the structures and vibrations, from starts that learned potentials proposed, and r²SCAN+rVV10, optB88-vdW and RPBE are single points on those structures. optB88-vdW is close kin to rev-vdW-DF2, so their agreement shows little, and RPBE has no dispersion, so it binds large fragments too weakly. A star marks what is adsorbed. Each fragment is alone in its cell on a clean face, where a film that grows is crowded and rough. Energies are electronic, with no zero-point energy unless they say so. The slab is Ru64, with its lowest 32 atoms held, in a cell of 1.02 nm² by 22.5 Å, with a dipole correction. Its k-mesh is 2×2 shifted for structures and 3×3 shifted for energies, which are extrapolated from a Gaussian smearing of 0.2 eV. Each energy had a search for lower electronic states. rev-vdW-DF2's also tested for a magnet, and the other methods have spin only where it found one. Wavenumbers are with the slab held still, so by the reduced mass the stretch of a bond to one of its atoms is too low, by up to about half where that atom is much the lighter. Reactants and products are each at their lowest found, and apart, from runs that aren't among those timed here. Atoms count as bonded within 1.22 times the sum of their covalent radii plus 0.1 Å, and hollows of different stacking aren't told apart.", "search": "The learned potential PET-MAD began 32 scans, and refined the lowest, which it also tried at 24 other places. DFT tried 3 of the lowest paths, and a lower one may exist. Moves between sites and conformers are taken to be faster than the step. One calculator jumped between all these structures, which is the likely cause of any warning on its trajectory's energy.", "known_errors": ["Against 15 barriers of small molecules on Ru, Rh, Ir and NiAl, derived from measurements (three are those of functionals that match molecular beams, one of them RPBE), the mean absolute error was 0.41 eV (46% of the mean size) in rev-vdW-DF2, 0.50 (55%) in r²SCAN+rVV10, 0.35 (39%) in optB88-vdW and 0.16 (18%) in RPBE. On average rev-vdW-DF2 put the 7 from the gas 0.56 eV (77%) too low, the 5 splittings on the surface 0.29 eV (31%) too low and the 3 recombinations 0.28 eV (22%) too high. In rev-vdW-DF2, 29 differences between them of over 0.2 eV (0.87 on average) were 58% off, and 86% had the right sign. So rev-vdW-DF2 missed our pass mark (0.2 eV and 25%, with differences under 50% off and 85% right in sign). RPBE met it. Trends between faces are barely tested. No measured case had a halogen, a precursor or a large ligand, or was on Mo or a silicide.", "In all 26 whole reactions that were checked against tabulated enthalpies (of metal halides, carbonyls and RuO₄), all four methods put the way from the gaseous precursor to the film too far uphill, by a mean 1.6 to 1.9 eV a molecule (47% to 57% of the mean size). Their spread doesn't show this error, and how it's shared among the steps is unknown.", "A random 162 steps were searched again on PET-MAD alone, about three times as hard and from another seed. In rev-vdW-DF2 its top was over 0.1 eV lower (about 14% of a typical barrier) in 24, and that much higher in 11. Only 10 of the lower ones were converged saddles that lead to the products, and those were at most 0.5 eV lower.", "As a test of the program alone, VASP made r²SCAN+rVV10 single points on the same structures for 1099 steps of smaller fragments without spin. Its barriers differed from our DFT code's by a mean 0.004 eV (0.6% of their mean size), and by at most 0.03."], "outcome": "The top is a saddle that was converged on DFT's forces, with a negative curvature along its mode. DFT relaxations from its two sides gave the structures before and after it. Those could stop at 0.05 eV/Å, so either may be a shelf and no true minimum.", "top_above_the_reactants_eV": {"rev-vdW-DF2": 0.53, "r²SCAN+rVV10": 0.59, "optB88-vdW": 0.51, "RPBE": 0.56, "range": "0.08 eV, 15% of their mean size (0.08 eV without RPBE)"}, "reaction_energy_eV": {"rev-vdW-DF2": -0.03, "r²SCAN+rVV10": 0.0, "optB88-vdW": -0.02, "RPBE": 0.02, "range": "0.05 eV, of values near zero (0.03 eV without RPBE)", "signs": "too near zero to tell"}, "rates": {"about": "By transition-state theory, at kT/h over the highest in free energy of the top and the two sides, with no tunnelling, diffusion or count of equivalent paths. Where two fragments meet, a constant is per site, and is to be multiplied by both coverages. The adsorbate's atoms vibrate harmonically on a rigid slab, with imaginary modes and those under 50 cm⁻¹ raised to that, which understates the entropy of what is loosely bound.", "°C": [200, 300, 400], "forward": {"rev-vdW-DF2_zero_point_change_to_the_top_eV": -0.02, "rev-vdW-DF2_prefactor_over_the_top_at_300_°C_per_s": "7.6e+12", "log10_rate_constant_per_s": {"rev-vdW-DF2": [7.5, 8.4, 9.1], "r²SCAN+rVV10": [6.8, 7.9, 8.7], "optB88-vdW": [7.7, 8.6, 9.3], "RPBE": [7.1, 8.1, 8.9], "range": [0.9, 0.7, 0.6], "range_without_RPBE": [0.9, 0.7, 0.6]}}, "backward": {"rev-vdW-DF2_zero_point_change_to_the_top_eV": -0.03, "rev-vdW-DF2_prefactor_over_the_top_at_300_°C_per_s": "7.2e+12", "log10_rate_constant_per_s": {"rev-vdW-DF2": [7.2, 8.3, 9.0], "r²SCAN+rVV10": [6.9, 7.9, 8.7], "optB88-vdW": [7.5, 8.4, 9.1], "RPBE": [7.4, 8.4, 9.1], "range": [0.6, 0.5, 0.4], "range_without_RPBE": [0.6, 0.5, 0.4]}}}, "in_rev-vdW-DF2": {"apart": {"Ru(C2H4)*": "Ru to 3 Ru; C to 3 Ru", "Ru*": "Ru to 3 Ru", "C2H4*": "C to 2 Ru (×2); H to 1 Ru (×2)"}, "along_the_path": {"before": {"eV_against_the_top_on_the_structures_mesh": -0.17, "parting_Ru1–C2_Å": 2.06, "bonded": "Ru to 4 Ru; C to 2 Ru; H to 1 Ru"}, "top": {"eV_against_the_top_on_the_structures_mesh": 0.0, "parting_Ru1–C2_Å": 2.25, "bonded": "Ru to 4 Ru; C to 1 Ru; C to 2 Ru"}, "after": {"eV_against_the_top_on_the_structures_mesh": -0.47, "parting_Ru1–C2_Å": 4.33, "bonded": "Ru to 3 Ru; C to 2 Ru (×2); H to 1 Ru (×2)"}}, "at_the_top": {"bonds_to_the_slab_Å": {"Ru1–Ru(s)": [2.31, 2.33, 2.82, 2.94], "C2–Ru(s)": [2.31], "C5–Ru(s)": [2.19, 2.4]}, "own_bonds_Å": {"Ru1–C2": 2.25, "C2–H3": 1.09, "C2–H4": 1.14, "C2–C5": 1.48, "C5–H6": 1.14, "C5–H7": 1.11}, "bader_charge_e": -0.3, "bader_charges_e": {"Ru1": 0.08, "C2": -0.23, "H3": 0.06, "H4": -0.0, "C5": -0.25, "H6": 0.01, "H7": 0.04}, "work_function_eV": {"clean": 5.3, "with_it": 4.55}, "d_band_centre_of_the_bonded_atoms_when_clean_eV": -1.46, "largest_move_of_a_slab_atom_Å": 0.21, "wavenumbers_cm-1": "90i 72 124 148 199 242 340 371 571 676 902 905 1040 1070 1144 1298 1330 2535 2552 2835 3043", "structure_Å": "Ru1 0.00 0.00 1.74; C2 1.70 1.29 2.43; H3 2.52 0.79 2.95; H4 0.78 1.32 3.11; C5 2.00 2.63 1.87; H6 1.15 3.37 2.03; H7 2.94 3.10 2.24; Ru(s) -1.96 -1.15 0.06; Ru(s) 0.95 -1.26 0.03; Ru(s) -0.62 1.39 0.01; Ru(s) 2.14 1.26 0.17; Ru(s) 0.80 3.61 0.03"}}, "run_times": ["a search for a fragment's poses with the learned potential PET-MAD (71 atoms): 176 s on 16 vCPUs (AMD EPYC).", "a search for a step's saddles with the learned potential PET-MAD (71 atoms): 1,030 s on 16 vCPUs (AMD EPYC).", "rev-vdW-DF2 search for a saddle and its ends in our DFT code, with the learned potential PET-MAD choosing the steps (71 atoms): 580 s on 16 vCPUs (AMD EPYC).", "rev-vdW-DF2 relaxation of a slab in our DFT code (64 atoms): 29 s on 16 vCPUs (AMD EPYC).", "rev-vdW-DF2 single point on a slab in our DFT code, with a search for lower electronic states, 3 runs (64 to 71 atoms): 16 to 310 s each on 16 vCPUs (AMD EPYC).", "r²SCAN+rVV10 single point on a slab in our DFT code, with a search for lower electronic states, 2 runs (64 to 71 atoms): 122 to 130 s each on 16 vCPUs (AMD EPYC).", "optB88-vdW single point on a slab in our DFT code, with a search for lower electronic states, 2 runs (64 to 71 atoms): 32 to 36 s each on 16 vCPUs (AMD EPYC).", "RPBE single point on a slab in our DFT code, with a search for lower electronic states, 2 runs (64 to 71 atoms): 24 to 32 s each on 16 vCPUs (AMD EPYC).", "rev-vdW-DF2 force constants of an adsorbate by finite differences in our DFT code, 2 runs (71 atoms): 205 to 228 s each on 16 vCPUs (AMD EPYC)."]}